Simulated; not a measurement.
{"formula": "TeSe2", "space_group": "C2", "property": "effective masses", "method": {"name": "r²SCAN+rVV10 without spin–orbit coupling or phonons, as the bare bands' conductivity masses, averaged over each edge's carriers at 300 K", "program": "The DFT code and BoltzTraP2 26.3.1", "known_error": "In our tests against HSE06 with spin–orbit coupling, r²SCAN's mean masses were 8% off for the electrons of 12 semiconductors and 13% off for the holes of nine, which were mostly too light."}, "notes": ["A carrier's mass is the harmonic mean over directions.", "The distance to the next band is the least at one k-point, among the states within 0.1 eV of the edge.", "Spin–orbit coupling on its heavy atoms can change the masses markedly.", "Coordinates of k are in the reciprocal axes of the conventional cell.", "The remaining notes are on the crystal's structure and ground state.", "Without spin–orbit coupling, a narrow gap in r²SCAN+rVV10 of a compound of Sb, Te, Hg or Tl can be too wide as well as too narrow."], "structure": {"cell": {"a": 7.601, "b": 4.257, "c": 5.345, "beta": 91.11}, "sites": [["Te", "2a", 0, 0, 0], ["Se", "4c", 0.1157, 0.6172, 0.6599]], "relaxed_in": "r²SCAN+rVV10", "starting_structure": "a calculated one from the Alexandria database"}, "values": {"electron_mass_mₑ": 0.16, "electron_masses_by_direction_mₑ": {"at 25° from [101]": 0.1, "at 5° from [10−1]": 0.21, "along b": 0.25}, "electron_density_of_states_mass_mₑ": 0.25, "effective_density_of_conduction_states_at_300_K_per_cm3": 3.2e+18, "conduction_bottom_at": "near k = (1, 0.33, −0.5)", "distance_to_the_next_conduction_band_eV": 1.56, "hole_mass_mₑ": 0.31, "hole_masses_by_direction_mₑ": {"at 9° from the normal to the ab plane": 0.2, "along b": 0.4, "at 9° from a": 0.46}, "hole_density_of_states_mass_mₑ": 1.9, "effective_density_of_valence_states_at_300_K_per_cm3": 6.6e+19, "valence_top_at": "near k = (0.83, 0.37, 0.47)", "distance_to_the_next_valence_band_eV": 0.02}, "ground_state": {"method": "r²SCAN+rVV10", "program": "dft", "energy_above_hull_meV_per_atom": 0, "magnetic_order": "none"}, "notes_on_the_results": {"notes": ["The interpolation failed our checks on a uniform k-mesh of 600 points, so these masses are from one of 1,680, with any finer points near the band edges.", "The remaining notes are on the crystal's structure and ground state.", "The crystal's relaxation began in space group P1 with 6 atoms in the primitive cell, and ended within 0.03 Å of the higher symmetry of space group C2."]}, "run_times": {"this_property": ["r²SCAN+rVV10 single point with band energies, 10 runs (3 atoms, 120 k-points): from 6 s (bands at 2 k-points) to 24 s (bands at 447 k-points) on 4 vCPUs (AMD EPYC), summing to 2.4 min.", "r²SCAN+rVV10 single point with band energies, 2 runs (3 atoms, 120 k-points): 12 s (bands at 765 k-points) and 13 s (bands at 773 k-points) on 16 vCPUs (AMD EPYC).", "BoltzTraP2, band interpolation and Boltzmann transport (3 atoms, 4 bands, 667 irreducible k-points): 10 s on 4 vCPUs (Intel Xeon).", "BoltzTraP2, band interpolation and Boltzmann transport (3 atoms, 4 bands, 1,953 irreducible k-points): 57 s on 32 vCPUs (Intel Xeon).", "Together these used 47 vCPU-minutes."]}}